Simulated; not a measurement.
{"formula": "V6MoGe", "space_group": "Cmmm", "property": "relaxed structure and formation energy", "method": {"name": "r²SCAN", "program": "dft", "known_error": "On alloys and other crystals with few anions or none in our tests, it missed measured formation enthalpies by 0.05 eV per atom and volumes by 1.5% on average. Its competing phases and elements may have used any of our builds. Put on one zero, their energies agreed within 0.13 meV per atom in nine of ten, but about one magnetic run in fifty ended in another state."}, "notes": ["A learned potential took the relaxation's first steps, and DFT finished it. No distortion of lower symmetry was looked for, except any that an order of spins or orbitals brings, so the crystal may be unstable against one.", "The hull is built from a list of measured and predicted phases of these elements, in the same method. Most of those were relaxed by a learned potential and then loosely by DFT, which in a few left the potential's cell as it was.", "In our tests the cohesive energies of 22 transition metals missed by 0.4 eV per atom on average, and a compound carries its elements' errors in proportion.", "The states at the Fermi level are averaged over about 0.1 eV.", "A label such as V1 counts that element's sites, in the structure's order.", "The formation energy is relative to bcc V, bcc Mo and diamond Ge.", "Our list of phases has no other structure of this formula, so none was compared."], "structure": {"cell": {"a": 6.005, "b": 8.522, "c": 4.234}, "sites": [["V", "4e", 0.25, 0.25, 0], ["V", "4h", 0.2357, 0, 0.5], ["V", "4j", 0, 0.2615, 0.5], ["Mo", "2a", 0, 0, 0], ["Ge", "2b", 0.5, 0, 0]], "relaxed_in": "r²SCAN", "before_relaxation": {"source": "a calculated one from the Alexandria database", "space_group": "Cmmm", "cell": {"a": 6.038, "b": 8.543, "c": 4.265}, "sites": [["V", "4e", 0.25, 0.25, 0], ["V", "4h", 0.237, 0, 0.5], ["V", "4j", 0, 0.2607, 0.5], ["Mo", "2a", 0, 0, 0], ["Ge", "2b", 0.5, 0, 0]]}}, "values": {"formation_energy_eV_per_atom": -0.194, "energy_above_hull_meV_per_atom": 41, "cohesive_energy_eV_per_atom": 4.89, "band_gap_eV": 0.0, "states_at_fermi_level_per_eV_per_atom": 0.87, "unenhanced_sommerfeld_coefficient_mJ_per_K2_per_mol_of_atoms": 2.06, "density_g_per_cm3": 7.27, "volume_Å3_per_atom": 13.54, "magnetic_order": "none", "dimensions_of_bonding": 3, "is_polar": false, "nearest_neighbours_Å": {"V–Mo": 2.55, "V–V": 2.58, "V–Ge": 2.61}, "neighbours": {"V1": "10 V (4 at 2.60 and 6 at 3.00 Å), 2 Mo at 2.61 Å and 2 Ge at 2.61 Å", "V2": "2 Mo at 2.55 Å, 10 V at 2.58 to 3.17 Å and 2 Ge at 2.65 Å", "V3": "10 V (8 at 2.58 to 2.64 and 2 at 3.01 Å), 2 Ge at 2.94 Å and 2 Mo at 3.07 Å", "Mo": "12 V (4 at 2.55, 4 at 2.61 and 4 at 3.07 Å) and 2 Ge at 3.00 Å", "Ge": "12 V (4 at 2.61, 4 at 2.65 and 4 at 2.94 Å) and 2 Mo at 3.00 Å"}, "lowest_mixture_of_other_formulas": [{"formula": "V7Ge", "space_group": "Pm-3", "share_of_atoms": 0.375, "formation_energy_eV_per_atom": -0.205, "structure_is_by_analogy": true}, {"formula": "V3Ge", "space_group": "Pm-3n", "share_of_atoms": 0.312, "formation_energy_eV_per_atom": -0.384, "structure_is_from": "the Materials Project"}, {"formula": "V3Mo2", "space_group": "R-3m", "share_of_atoms": 0.312, "formation_energy_eV_per_atom": -0.121, "structure_is_by_analogy": true}], "energy_above_that_mixture_meV_per_atom": 41}, "notes_on_the_results": {"notes": ["No lower state came from starting with parallel or opposed spins."]}, "run_times": {"relaxation_and_ground_state": ["The learned potential PET-OMat, first guess at the structure, which DFT may not use (8 atoms): 8 s on 4 vCPUs (Intel Xeon).", "r²SCAN single point, 13 runs (8 atoms): from 8 s (336 k-points, light settings) to 27 s (288 k-points, spin-polarised, light settings) on 4 vCPUs (AMD EPYC), summing to 3.0 min.", "r²SCAN single point, 5 runs (16 atoms, spin-polarised, light settings): from 10 s to 17 s (both of those: 144 k-points) on 16 vCPUs (AMD EPYC), summing to 66 s.", "r²SCAN relaxation (8 atoms, 360 k-points, 6 steps): 9 s on 16 vCPUs (AMD EPYC).", "r²SCAN single point with band energies (8 atoms, 420 k-points, bands at 346 k-points): 8 s on 16 vCPUs (AMD EPYC).", "Together these used 35 vCPU-minutes."]}}